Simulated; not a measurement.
{"step": "MoO2F2* → MoO2F* + F*", "covered_by": "B*, 26 in the cell, or 23.2 a nm²", "face": "Mo(110)", "about": "Part of a network of reactions for the thermal atomic layer deposition of Mo on itself. The slab was cut from the crystal at rev-vdW-DF2's lattice (a = 3.149 Å), and is 6.7 Å thick, with its lowest 50% of atoms held. In rev-vdW-DF2's tests of this slab with Cl, CO and an adatom, a finer k-mesh than the energies' moved an energy of adsorption by up to 0.03 eV (1.5%), a wider cell (where the site was the same) by 0.02 eV (0.8%), and more held layers by 0.02 eV (0.9%), where the percentages are of those energies' mean size. ", "method": "Plane-wave PAW DFT in our DFT code. rev-vdW-DF2 made the structures and vibrations, from starts that learned potentials proposed, and r²SCAN+rVV10, optB88-vdW and RPBE are single points on those structures. optB88-vdW is close kin to rev-vdW-DF2, so their agreement shows little. RPBE has no dispersion, so it binds large fragments too weakly, to the slab and to each other. A star marks what is adsorbed. Energies are electronic, with no zero-point energy unless they say so. PET-MAD ran with D3 dispersion. The slab is Mo64, with its lowest 32 atoms held, in a cell of 1.12 nm² by 27.5 Å, with a dipole correction. Its k-mesh is 2×2 shifted for structures and 3×3 for energies, which are extrapolated from a Gaussian smearing of 0.2 eV. Each energy had a search for lower electronic states. rev-vdW-DF2's also tested for a magnet, and the other methods have spin only where it found one. In a bond or a structure the slab's atoms are marked (s) and the layer's (l), and z is from the slab's highest atom under the layer alone. Atoms count as bonded within 1.22 times the sum of their covalent radii plus 0.1 Å, and hollows of different stacking aren't told apart. Wavenumbers are with the slab held still, so by the reduced mass the stretch of a bond to one of its atoms is too low, by up to about half where that atom is much the lighter. The layer is held still too, so the stretch of a heavy atom's bond to one of its light atoms can be several times too low. The layer serves as the surface. Its atoms stay near their places in the lowest arrangement found in which all touch the slab, and none of the slab's moves by over about 1.8 Å. Each energy is taken against that layer alone. Whatever the equation names is added to the whole layer. Whether such a layer would form, or last at a process's temperature, isn't tested here. Each reactant and product is at its lowest found, in a cell of its own with the whole layer. But MoO2F2* was sought by landing the free molecule, so a lower form may lie behind a barrier. A path may pass through such a form, and the values still count from the given one.", "the_layer_alone_in_rev-vdW-DF2": {"copies_by_their_bonds": {"B to 3 Mo": 22, "B to 4 Mo": 4}, "contacts_of_bonding_length_between_copies": {"B–B": 40}}, "search": "The learned potential PET-MAD began 18 scans and 40 guesses with the bonds half made, and refined the lowest. Another search began from a low pose of MoO2F2* that DFT had relaxed, and DFT also tried pulling that apart. DFT tried only the lowest few paths, and a lower one may exist. Moves between sites are taken to be faster than the step.", "known_errors": ["Against 15 barriers of small molecules on Ru, Rh, Ir and NiAl, derived from measurements (three are those of functionals that match molecular beams, one of them RPBE), the mean absolute error was 0.41 eV (46% of the mean size) in rev-vdW-DF2, 0.50 (55%) in r²SCAN+rVV10, 0.35 (39%) in optB88-vdW and 0.16 (18%) in RPBE. On average rev-vdW-DF2 put the 7 from the gas 0.56 eV (77%) too low, the 5 splittings on the surface 0.29 eV (31%) too low and the 3 recombinations 0.28 eV (22%) too high. In rev-vdW-DF2, 29 differences between them of over 0.2 eV (0.87 on average) were 58% off, and 86% had the right sign. So rev-vdW-DF2 missed our pass mark (0.2 eV and 25%, with differences under 50% off and 85% right in sign). RPBE met it. Trends between faces are barely tested. No measured case had a halogen, a precursor or a large ligand, or was on Mo or a silicide.", "In all 26 whole reactions that were checked against tabulated enthalpies (of metal halides, carbonyls and RuO₄), all four methods put the way from the gaseous precursor to the film too far uphill, by a mean 1.6 to 1.9 eV a molecule (47% to 57% of the mean size). Their spread doesn't show this error, and how it's shared among the steps is unknown.", "That check is of clean faces. Among spectators only two values were checked, water's binding among O on Ru and CO's barrier to burning among O on Rh (with 0.44 of a layer, against the measured 0.5), and the mean absolute error was 0.18 eV (20% of the mean size) in rev-vdW-DF2, 0.33 (37%) in r²SCAN+rVV10, 0.18 (21%) in optB88-vdW and 0.27 (30%) in RPBE. These are too few for a pass.", "A lower arrangement may exist. A fragment that is no step's reactant has seldom had such a start.", "Of 161 random states and tops on covered faces, a search twice as long from another seed found one lower by over 0.1 eV for 29 (18%), by 1.12 eV at most, and only a higher one for 25. It found one for 1 of the 2 that had none.", "In 14 random cases with no spin in the narrower cells, VASP's r²SCAN+rVV10 gave the saddles' heights over their two ends within 0.008 eV of this program's on average (1.0% of their mean size), and 0.04 eV at worst."], "outcome": "On the lowest proposed path DFT found no saddle, and its start relaxed straight to the products. The top is no stationary point: DFT relaxed it with its reacting coordinates held where PET-MAD's path was highest, and with springs on any other bond within the adsorbate that was about to part.", "top_above_the_reactants_eV": {"covered": {"r²SCAN+rVV10": 0.36, "optB88-vdW": 0.35, "RPBE": 0.45}, "clean": {"rev-vdW-DF2": 0.45, "r²SCAN+rVV10": 0.43, "optB88-vdW": 0.42, "RPBE": 0.48}}, "top_above_the_free_molecule_eV": {"covered": {"r²SCAN+rVV10": -1.62, "optB88-vdW": -1.55, "RPBE": -0.25, "signs": "agree"}, "clean": {"rev-vdW-DF2": -3.6, "r²SCAN+rVV10": -4.11, "optB88-vdW": -3.66, "RPBE": -2.03}}, "rates": {"about": "By transition-state theory, at kT/h over the highest in free energy of the top and the two sides, with no tunnelling, diffusion or count of equivalent paths. Where two fragments meet, a constant is per site, and is to be multiplied by both coverages. The adsorbate's atoms vibrate harmonically on a rigid slab, with imaginary modes and those under 50 cm⁻¹ raised to that, which understates the entropy of what is loosely bound. They leave out the layer's own vibrations and the entropy of its arrangements. The products apart have no energy here, so no rise to them is counted.", "°C": [200, 300, 400], "forward": {"rev-vdW-DF2_zero_point_change_to_the_top_eV": -0.02, "rev-vdW-DF2_prefactor_over_the_top_at_300_°C_per_s": "2.3e+12", "log10_rate_constant_per_s": {"rev-vdW-DF2": [9.0, 9.6, 10.0], "r²SCAN+rVV10": [8.7, 9.4, 9.9], "optB88-vdW": [8.8, 9.5, 9.9], "RPBE": [7.8, 8.6, 9.2], "range": [1.2, 1.0, 0.8], "range_without_RPBE": [0.3, 0.2, 0.1]}}, "from_the_gas": {"about": "Of an ideal gas that is trapped at every collision, and then either leaves or takes this step, on 15 sites a nm².", "collisions_per_site_and_s_at_10_Pa": [6300.0, 5700.0, 5300.0], "log10_chance_per_collision": {"rev-vdW-DF2": [0.0, 0.0, 0.0], "r²SCAN+rVV10": [0.0, 0.0, 0.0], "optB88-vdW": [0.0, 0.0, 0.0], "RPBE": [-3.1, -3.4, -3.6], "range": [3.1, 3.4, 3.6], "range_without_RPBE": [0.0, 0.0, 0.0]}}}, "in_rev-vdW-DF2": {"apart": {"MoO2F2*": "Mo to 2 B; O to 1 B", "F*": "F to 1 B"}, "along_the_path": {"top": {"eV_against_the_top_on_the_structures_mesh": 0.0, "parting_Mo1–F3_Å": 3.36, "bonded": "Mo to 3 B; F to 2 B; O to 1 B"}, "after": {"eV_against_the_top_on_the_structures_mesh": -0.54, "parting_Mo1–F3_Å": 3.23, "bonded": "Mo to 3 B; F to 1 B; O to 1 B"}}, "at_the_top": {"bonds_to_the_slab_Å": {"Mo1–B(l)": [2.13, 2.58, 2.75], "F3–B(l)": [1.5, 1.8], "O5–B(l)": [1.38]}, "own_bonds_Å": {"Mo1–F2": 1.87, "Mo1–O4": 1.68, "Mo1–O5": 1.9}, "bader_charge_e": -1.26, "bader_charges_e": {"Mo1": 2.11, "F2": -0.58, "F3": -0.79, "O4": -0.71, "O5": -1.29}, "work_function_eV": {"the_layer_alone": 5.95, "with_it": 6.01}, "wavenumbers_cm-1": "54 72 85 116 125 156 215 251 258 267 470 487 635 757 978", "structure_Å": "Mo1 0.00 0.00 3.19; F2 -0.58 -1.56 4.05; F3 2.04 -2.67 3.03; O4 1.21 0.64 4.16; O5 -1.53 1.07 2.88; B(l) 0.92 -0.74 1.41; B(l) 1.08 1.14 1.14; B(l) -0.82 -1.57 1.09; B(l) 2.34 -1.67 1.56; B(l) 2.08 -3.59 1.84; B(l) -2.17 1.43 1.71"}}, "doubts": ["Some of these results are doubtful; see the notes after them."], "notes_on_the_results": {"doubts": ["On PET-MAD 37 of 112 starts of MoO2F2* on the clean face broke up, so it may split as it lands. Its state is only the lowest that stayed whole.", "Another path has a saddle in rev-vdW-DF2, at +1.33 eV from this top."]}, "run_times": ["a search for a fragment's layers with the learned potential PET-MAD (90 atoms): 1,291 s on 16 vCPUs (AMD EPYC).", "anneals by molecular dynamics, and relaxations with a learned potential, and not DFT (90 atoms): 108 s on one shared H100.", "relaxations with a learned potential, and not DFT (90 atoms): 1 s on one shared H100.", "rev-vdW-DF2 relaxation of a slab in our DFT code, 5 runs (90 atoms): 45 to 67 s each on 16 vCPUs (AMD EPYC).", "rev-vdW-DF2 single point on a slab in our DFT code, with a search for lower electronic states, 4 runs (90 to 95 atoms): 60 to 714 s each on 16 vCPUs (AMD EPYC, Intel Xeon).", "a search for a fragment's poses with the learned potential PET-MAD (95 atoms): 598 s on 16 vCPUs (AMD EPYC).", "a search for a step's saddles with the learned potential PET-MAD, 2 runs (95 atoms): 1,486 to 1,862 s each on 16 vCPUs (Intel Xeon).", "rev-vdW-DF2 search for a saddle and its ends in our DFT code, with the learned potential PET-MAD choosing the steps, 3 runs (95 atoms): 1,547 to 2,452 s each on 16 vCPUs (AMD EPYC, Intel Xeon).", "r²SCAN+rVV10 single point on a slab in our DFT code, with a search for lower electronic states, 2 runs (90 to 95 atoms): 189 to 429 s each on 16 vCPUs (AMD EPYC, Intel Xeon).", "optB88-vdW single point on a slab in our DFT code, with a search for lower electronic states, 2 runs (90 to 95 atoms): 83 to 144 s each on 16 vCPUs (Intel Xeon).", "RPBE single point on a slab in our DFT code, with a search for lower electronic states, 2 runs (90 to 95 atoms): 47 to 106 s each on 16 vCPUs (AMD EPYC, Intel Xeon).", "rev-vdW-DF2 force constants of an adsorbate by finite differences in our DFT code (95 atoms): 450 s on 16 vCPUs (AMD EPYC)."]}